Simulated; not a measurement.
{"material": "amorphous Si₀.₇Be₀.₃O₁.₇ on monolayer MoS₂", "family": "amorphous insulators on monolayer channels", "design": {"channel": "MoS2", "host": "Si", "guest": "Be", "share": 0.3, "nitrogen": 0}, "what": "one cell of amorphous Si₀.₇Be₀.₃O₁.₇", "formula": "Be14O78Si32", "method": "Quenched from the melt with the learned potential PET-MAD, which also gave the vibrations, and relaxed with its cell in r²SCAN (our DFT code). The gap with vibrations is from one snapshot, so its difference from the gap at rest is noisy. A gap is at Γ. It passes over one filled level for every 20 anions, and up to as many empty ones that are spread over fewer than ten atoms. The optical permittivity is from r²SCAN in VASP.", "check_against_measurements": {"summary": "This method failed its check, against 20 barriers for holes by photoemission on MoS₂ and WS₂ of one or more layers. A change of insulator was 1.31 eV off (root mean square), where 0.5 was allowed and predicting no change gives 1.28. The values were 1.0 eV off, and the worst, one each of TiO₂ and ZnO, 2.5 eV. Three changes of channel on silica were 0.95 eV off, against 0.57. Six conduction edges by internal photoemission were from 0.4 eV too low to 1.4 eV too high. These figures are from before hydrogen was tethered to the anions in the melt. The channel's gap, which the barrier for electrons subtracts, is unchecked, as are the density, the permittivity and the bonds.", "properties": {}}, "caveats": ["By our own rule, a cell is partly crystallised if its cations' strongest Bragg peak is over half a perfect crystal's. Glassy ones have 0.15 to 0.4 of it, and some lie between.", "The hybrid's gaps of these glasses can miss those of real films by about 2 eV either way. Silica's is 9.9 eV against a measured 8.9 (Afanas'ev and Stesmans, 2000)."], "quench_ps": 14.1, "partly_crystallised": false, "density_g_cm3": 2.177, "optical_permittivity_zz": 2.172, "gap_ev": {"r2scan": 5.876, "hse06": 6.992, "dielectric_dependent_pbe0": 9.906, "dielectric_dependent_pbe0_with_vibrations": 9.543}, "cations": {"Be": {"anions_around": 3.214, "median_bond_angstrom": 1.563}, "Si": {"anions_around": 4.031, "median_bond_angstrom": 1.62}}, "largest_force_left_ev_angstrom": 0.044, "structure_from_learned_potential": {"lattice_angstrom": [[11.986, 0.0, 0.0], [0.0, 11.986, 0.0], [0.0, 0.0, 11.986]], "sites_fractional": [["O", 0.7377, 0.0799, 0.4654], ["O", 0.0324, 0.3571, 0.3067], ["O", 0.6654, 0.8739, 0.2384], ["Si", 0.5676, 0.5777, 0.3878], ["Si", 0.3701, 0.9962, 0.3748], ["Si", 0.1396, 0.9448, 0.4807], ["Be", 0.9975, 0.6027, 0.4591], ["O", 0.8294, 0.583, 0.2083], ["O", 0.1312, 0.6866, 0.7093], ["O", 0.8606, 0.8938, 0.4734], ["Si", 0.4049, 0.7976, 0.9066], ["Si", 0.4578, 0.3532, 0.6808], ["Si", 0.7436, 0.9455, 0.5165], ["Si", 0.6635, 0.3419, 0.0325], ["O", 0.1189, 0.0689, 0.5267], ["O", 0.7786, 0.2754, 0.0148], ["Be", 0.0959, 0.2249, 0.8377], ["O", 0.6204, 0.5689, 0.5114], ["Be", 0.6133, 0.2489, 0.6351], ["O", 0.1813, 0.1697, 0.9352], ["O", 0.2913, 0.5296, 0.0413], ["Si", 0.9414, 0.655, 0.2261], ["Be", 0.8042, 0.362, 0.6778], ["O", 0.8668, 0.9706, 0.2685], ["Be", 0.0225, 0.1086, 0.1647], ["Si", 0.2387, 0.4495, 0.1361], ["Si", 0.7464, 0.9801, 0.2032], ["Si", 0.4818, 0.1652, 0.0336], ["O", 0.4437, 0.5209, 0.386], ["O", 0.9168, 0.1286, 0.5906], ["O", 0.3731, 0.3087, 0.4027], ["O", 0.6773, 0.6221, 0.9219], ["Si", 0.9179, 0.2874, 0.2959], ["O", 0.5321, 0.0395, 0.0499], ["O", 0.3092, 0.7525, 0.8213], ["O", 0.4748, 0.5406, 0.9766], ["O", 0.7017, 0.4526, 0.6934], ["Si", 0.0515, 0.156, 0.6041], ["O", 0.3871, 0.7431, 0.0265], ["O", 0.4931, 0.2664, 0.5741], ["O", 0.7296, 0.9548, 0.6463], ["O", 0.9116, 0.7674, 0.2917], ["Si", 0.5098, 0.015, 0.9127], ["Si", 0.8179, 0.1817, 0.5188], ["Si", 0.0127, 0.6287, 0.9776], ["Si", 0.5831, 0.8404, 0.3423], ["O", 0.3278, 0.3478, 0.7093], ["Si", 0.8463, 0.2408, 0.9015], ["O", 0.9129, 0.6857, 0.9039], ["O", 0.9777, 0.2744, 0.9063], ["O", 0.4025, 0.933, 0.9045], ["O", 0.337, 0.0594, 0.2644], ["O", 0.1519, 0.1025, 0.1432], ["O", 0.6872, 0.0918, 0.2415], ["O", 0.7827, 0.9802, 0.0723], ["Si", 0.8779, 0.0125, 0.9828], ["O", 0.1917, 0.3357, 0.0779], ["Si", 0.0969, 0.4727, 0.3341], ["Si", 0.2213, 0.4235, 0.7519], ["Si", 0.883, 0.7972, 0.837], ["O", 0.9204, 0.3956, 0.6435], ["O", 0.5612, 0.2645, 0.0754], ["O", 0.6125, 0.9865, 0.8362], ["O", 0.5647, 0.2969, 0.7465], ["O", 0.5275, 0.7714, 0.8549], ["O", 0.6257, 0.6573, 0.7055], ["Be", 0.3902, 0.6199, 0.0332], ["O", 0.1163, 0.8616, 0.5836], ["O", 0.9473, 0.8067, 0.7203], ["O", 0.1402, 0.4532, 0.6508], ["O", 0.9432, 0.182, 0.2218], ["O", 0.7338, 0.256, 0.5959], ["O", 0.6436, 0.8792, 0.4574], ["Si", 0.7476, 0.4776, 0.2237], ["O", 0.4644, 0.9034, 0.3447], ["O", 0.4895, 0.4822, 0.6599], ["O", 0.2229, 0.4678, 0.3931], ["Si", 0.6419, 0.708, 0.8298], ["Be", 0.2743, 0.1094, 0.1744], ["O", 0.993, 0.0581, 0.0404], ["O", 0.7439, 0.8053, 0.8135], ["Be", 0.6919, 0.928, 0.7614], ["O", 0.8203, 0.3685, 0.248], ["O", 0.418, 0.0931, 0.4605], ["O", 0.1409, 0.5049, 0.2048], ["O", 0.0828, 0.1582, 0.7321], ["O", 0.8367, 0.1062, 0.8944], ["Si", 0.2671, 0.2597, 0.9948], ["Be", 0.5994, 0.5304, 0.956], ["O", 0.467, 0.1462, 0.8982], ["Si", 0.613, 0.5408, 0.6417], ["Be", 0.0381, 0.3904, 0.9139], ["Be", 0.377, 0.4605, 0.9631], ["Be", 0.117, 0.096, 0.0204], ["O", 0.9114, 0.9044, 0.9115], ["O", 0.3493, 0.1797, 0.0801], ["O", 0.0173, 0.5955, 0.3266], ["Si", 0.3471, 0.4315, 0.3523], ["Be", 0.6662, 0.3689, 0.8002], ["O", 0.8641, 0.2524, 0.4164], ["O", 0.1303, 0.6764, 0.928], ["Si", 0.0371, 0.3983, 0.5822], ["O", 0.3434, 0.4186, 0.2176], ["O", 0.1458, 0.3555, 0.8418], ["O", 0.2636, 0.5395, 0.8078], ["O", 0.6769, 0.4509, 0.1111], ["O", 0.2665, 0.9338, 0.4364], ["Be", 0.6633, 0.1348, 0.3532], ["Si", 0.0444, 0.7609, 0.6366], ["O", 0.7838, 0.303, 0.7997], ["O", 0.6532, 0.5058, 0.3138], ["O", 0.055, 0.9165, 0.3767], ["Si", 0.9255, 0.8858, 0.3544], ["O", 0.6305, 0.4068, 0.9183], ["O", 0.9867, 0.6916, 0.5395], ["Si", 0.4636, 0.219, 0.4444], ["Si", 0.2074, 0.6656, 0.8174], ["O", 0.5632, 0.7059, 0.3452], ["O", 0.0005, 0.6722, 0.1071], ["O", 0.3564, 0.339, 0.9357], ["O", 0.0057, 0.497, 0.9657], ["O", 0.5809, 0.2224, 0.3846], ["O", 0.0311, 0.4795, 0.4723], ["O", 0.0762, 0.2754, 0.5438]]}, "structure_after_r2scan": {"lattice_angstrom": [[11.71, -0.155, 0.155], [-0.155, 12.145, 0.037], [0.155, 0.037, 12.196]], "sites_fractional": [["O", 0.7378, 0.0778, 0.4693], ["O", 0.0319, 0.3568, 0.3093], ["O", 0.6749, 0.8662, 0.2502], ["Si", 0.57, 0.578, 0.3932], ["Si", 0.3724, 0.9979, 0.3694], ["Si", 0.1413, 0.9473, 0.4865], ["Be", 0.9942, 0.5981, 0.4634], ["O", 0.8304, 0.5874, 0.2101], ["O", 0.1318, 0.6811, 0.7041], ["O", 0.8522, 0.8912, 0.4622], ["Si", 0.4066, 0.7989, 0.8949], ["Si", 0.4562, 0.352, 0.6763], ["Si", 0.7391, 0.9447, 0.5169], ["Si", 0.6599, 0.3462, 0.0326], ["O", 0.1271, 0.0663, 0.542], ["O", 0.7731, 0.2767, 0.0147], ["Be", 0.0912, 0.2332, 0.8407], ["O", 0.6359, 0.5618, 0.5076], ["Be", 0.6101, 0.2457, 0.6363], ["O", 0.172, 0.179, 0.9415], ["O", 0.2913, 0.5275, 0.0431], ["Si", 0.9481, 0.6556, 0.2289], ["Be", 0.8051, 0.3537, 0.6796], ["O", 0.8799, 0.9708, 0.2587], ["Be", 0.0075, 0.1048, 0.1694], ["Si", 0.2434, 0.4505, 0.1432], ["Si", 0.7497, 0.9755, 0.207], ["Si", 0.4798, 0.1639, 0.0325], ["O", 0.4432, 0.5205, 0.3985], ["O", 0.9201, 0.1289, 0.5876], ["O", 0.3804, 0.3081, 0.398], ["O", 0.6777, 0.6214, 0.9083], ["Si", 0.9129, 0.2902, 0.2959], ["O", 0.5309, 0.0413, 0.0498], ["O", 0.3077, 0.7588, 0.8117], ["O", 0.4708, 0.5427, 0.9579], ["O", 0.7065, 0.4484, 0.6927], ["Si", 0.0566, 0.1589, 0.6077], ["O", 0.3875, 0.7411, 0.0117], ["O", 0.491, 0.264, 0.5727], ["O", 0.7312, 0.9502, 0.6454], ["O", 0.9272, 0.7704, 0.2901], ["Si", 0.5158, 0.0167, 0.9143], ["Si", 0.819, 0.1802, 0.5205], ["Si", 0.0115, 0.6303, 0.9803], ["Si", 0.5814, 0.8395, 0.3496], ["O", 0.3248, 0.3482, 0.7116], ["Si", 0.8395, 0.2399, 0.9028], ["O", 0.9114, 0.696, 0.9174], ["O", 0.9723, 0.2785, 0.9076], ["O", 0.408, 0.9322, 0.9011], ["O", 0.3328, 0.0576, 0.2621], ["O", 0.1419, 0.1016, 0.1473], ["O", 0.688, 0.0815, 0.2508], ["O", 0.7749, 0.9744, 0.075], ["Si", 0.8696, 0.0129, 0.9831], ["O", 0.1945, 0.3357, 0.0907], ["Si", 0.0963, 0.4719, 0.3381], ["Si", 0.2205, 0.428, 0.7505], ["Si", 0.885, 0.7997, 0.8414], ["O", 0.9257, 0.3847, 0.6462], ["O", 0.5539, 0.2672, 0.0759], ["O", 0.6239, 0.9883, 0.8417], ["O", 0.5594, 0.2963, 0.7443], ["O", 0.5283, 0.7707, 0.8363], ["O", 0.6352, 0.6526, 0.6967], ["Be", 0.3891, 0.62, 0.0198], ["O", 0.1145, 0.8549, 0.5789], ["O", 0.9532, 0.8023, 0.7263], ["O", 0.1456, 0.454, 0.6469], ["O", 0.9331, 0.1885, 0.2191], ["O", 0.7345, 0.2504, 0.6001], ["O", 0.6304, 0.8839, 0.4649], ["Si", 0.7464, 0.4803, 0.2224], ["O", 0.4641, 0.9041, 0.3368], ["O", 0.4935, 0.4788, 0.6531], ["O", 0.2231, 0.461, 0.3954], ["Si", 0.6437, 0.7059, 0.8178], ["Be", 0.2668, 0.1057, 0.1757], ["O", 0.9827, 0.0603, 0.0434], ["O", 0.7463, 0.8054, 0.8102], ["Be", 0.6959, 0.9268, 0.7618], ["O", 0.8173, 0.3747, 0.2544], ["O", 0.4248, 0.095, 0.4497], ["O", 0.1453, 0.507, 0.2119], ["O", 0.0808, 0.1696, 0.7345], ["O", 0.8291, 0.1072, 0.8995], ["Si", 0.2636, 0.2616, 0.0025], ["Be", 0.5967, 0.5296, 0.9396], ["O", 0.4726, 0.1456, 0.8992], ["Si", 0.6225, 0.5359, 0.6369], ["Be", 0.0303, 0.3967, 0.9131], ["Be", 0.3722, 0.4596, 0.9598], ["Be", 0.1078, 0.1026, 0.0267], ["O", 0.9077, 0.9118, 0.9071], ["O", 0.3439, 0.1759, 0.0786], ["O", 0.0145, 0.5924, 0.3315], ["Si", 0.3508, 0.4304, 0.3545], ["Be", 0.6631, 0.3656, 0.8003], ["O", 0.8604, 0.2511, 0.4161], ["O", 0.1313, 0.6742, 0.9225], ["Si", 0.0433, 0.3944, 0.5807], ["O", 0.3516, 0.4263, 0.2211], ["O", 0.1406, 0.3647, 0.8423], ["O", 0.2661, 0.5433, 0.803], ["O", 0.6803, 0.4512, 0.1104], ["O", 0.2701, 0.9361, 0.4397], ["Be", 0.6699, 0.1333, 0.3579], ["Si", 0.0432, 0.7539, 0.6361], ["O", 0.7783, 0.2971, 0.8007], ["O", 0.6455, 0.5108, 0.3066], ["O", 0.0569, 0.9293, 0.3824], ["Si", 0.9301, 0.8885, 0.3503], ["O", 0.6295, 0.4064, 0.9177], ["O", 0.9795, 0.6834, 0.5454], ["Si", 0.4706, 0.2214, 0.4414], ["Si", 0.2077, 0.6661, 0.8105], ["O", 0.5611, 0.7066, 0.3594], ["O", 0.0102, 0.6689, 0.1098], ["O", 0.3539, 0.3389, 0.9373], ["O", 0.9954, 0.5006, 0.9656], ["O", 0.5947, 0.2273, 0.3875], ["O", 0.03, 0.477, 0.4745], ["O", 0.0858, 0.2746, 0.5418]]}, "run_times": ["r²SCAN and HSE06 on the channel in our DFT code, 2 runs (3 to 12 atoms): 8 to 30 s each on 16 vCPUs (AMD EPYC, Intel Xeon).", "melt, quench and vibrations of the glass with PET-MAD, 6 runs (124 atoms): 3,229 to 3,577 s each on 4 vCPUs (AMD EPYC).", "r²SCAN relaxation of the glass in our DFT code, 6 runs (124 atoms): 152 to 653 s each on 16 vCPUs (AMD EPYC).", "levels of the glass in our DFT code, once with HSE06 and twice with dielectric-dependent PBE0, 6 runs (124 atoms): 196 to 462 s each on 16 vCPUs (AMD EPYC, Intel Xeon).", "melt and quench of the film with PET-MAD, 16 runs (147 atoms): 2,085 to 3,299 s each on 4 vCPUs (AMD EPYC).", "relaxation of the sheet on the film with PET-MAD and D3, 16 runs (183 atoms): 360 to 866 s each on 4 vCPUs (AMD EPYC).", "r²SCAN+rVV10 relaxation of the stack in our DFT code, 16 runs (183 atoms): 58 to 315 s each on 16 vCPUs (AMD EPYC, Intel Xeon)."]}